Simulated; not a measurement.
{"formula": "AgCu4(AsO4)3", "space_group": "C2/c", "property": "effective masses", "method": {"name": "r²SCAN without spin–orbit coupling or phonons, as the bare bands' conductivity masses, averaged over each edge's carriers at 300 K", "program": "The DFT code and BoltzTraP2 26.3.1", "known_error": "We have no test on magnets or on bands as narrow as its electrons' and holes', whose masses depend strongly on the functional, and whose real carriers often hop as small polarons."}, "notes": ["A carrier's mass is the harmonic mean over directions.", "The distance to the next band is the least at one k-point, among the states within 0.1 eV of the edge.", "The moments are held in their order, which a real crystal may have lost at 300 K. Another order, even of nearly the same energy, can halve or double a heavy mass.", "Values are capped at 50 mₑ. A heavier mass is only rough, and the interpolation's noise can make it far too light.", "The remaining notes are on the crystal's structure and ground state.", "r²SCAN can choose the wrong magnetic order, or give one to a crystal that really has none."], "caution": "Some of these results are doubtful; see the notes after them.", "values": {"electron_mass_mₑ": 13, "electron_masses_by_direction_mₑ": {"at 7° from the normal to the bc plane": 5.2, "along b": "over 50", "at 7° from c": "over 50"}, "electron_density_of_states_mass_mₑ": 8.4, "effective_density_of_conduction_states_at_300_K_per_cm3": 6.1e+20, "distance_to_the_next_conduction_band_of_its_spin_eV": 0.0, "hole_mass_mₑ": 6.7, "hole_masses_by_direction_mₑ": {"at 3° from c": 2.7, "at 3° from the normal to the bc plane": 17, "along b": "over 50"}, "hole_density_of_states_mass_mₑ": 6.1, "effective_density_of_valence_states_at_300_K_per_cm3": 3.8e+20, "distance_to_the_next_valence_band_of_its_spin_eV": 0.0}, "structure": {"cell": {"a": 12.092, "b": 12.411, "c": 7.36, "beta": 118.47}, "sites": [["Ag", "4e", 0, 0.0111, 0.25], ["Cu", "4e", 0, 0.4949, 0.25], ["Cu", "4e", 0, 0.7351, 0.25], ["Cu", "8f", 0.221, 0.1569, 0.6391], ["As", "4e", 0, 0.2756, 0.25], ["As", "8f", 0.2276, 0.1188, 0.1198], ["O", "8f", 0.0446, 0.202, 0.4649], ["O", "8f", 0.1034, 0.3767, 0.2596], ["O", "8f", 0.1171, 0.3886, 0.8249], ["O", "8f", 0.145, 0.1682, 0.8769], ["O", "8f", 0.1692, 0.005, 0.6185], ["O", "8f", 0.2218, 0.1936, 0.3064]], "relaxed_in": "r²SCAN", "starting_structure": "a measured one from the Crystallography Open Database"}, "ground_state": {"method": "r²SCAN", "program": "dft", "energy_above_hull_meV_per_atom": 0, "magnetic_order": "antiferromagnetic"}, "notes_on_the_results": {"notes": ["Electrons: 5.24 mₑ at 7° from the normal to the bc plane, 61 along b and 63 at 7° from c, with a harmonic mean of 13.5. Their density-of-states mass, with all bands and valleys, is 8.41 mₑ. At the edge's own wavevector, the next band of its spin lies 0.17 eV higher. Among the states within 0.1 eV of the edge, that vertical distance falls to zero.", "Holes: 2.68 mₑ at 3° from c, 16.9 at 3° from the normal to the bc plane and 72 along b, with a harmonic mean of 6.73. Their density-of-states mass, with all bands and valleys, is 6.13 mₑ. At the edge's own wavevector, the next band of its spin lies 0.06 eV lower. Among the states within 0.1 eV of the edge, that vertical distance falls to zero.", "HSE06 puts a band edge in another valley, so the masses may differ from these.", "The gap of these bands, 1.15 eV, is well under HSE06's, 3.35, but HSE06 can overstate the gaps of such compounds, so either may be the nearer.", "The magnetic cell is twice as large as the crystal's primitive cell. That folds the bands, so the next band can be the same one, brought from another wavevector.", "The remaining notes are on the crystal's structure and ground state.", "Without a U, the gap in r²SCAN of a compound with moments on an open d shell can be several times too narrow."]}, "run_times": {"this_property": ["r²SCAN single point with band energies, 12 runs (80 atoms, 40 k-points, spin-polarised): from 65 s (bands at 5 k-points) to 5.5 min (bands at 108 k-points) on 16 vCPUs (AMD EPYC), summing to 50 min.", "BoltzTraP2, band interpolation and Boltzmann transport (80 atoms, 42 bands, 386 irreducible k-points): 21 s on 4 vCPUs (AMD EPYC).", "Together these used 13 vCPU-hours."]}}